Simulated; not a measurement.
{"formula": "ZrCu4Al", "space_group": "P6/mmm", "property": "relaxed structure and formation energy", "method": {"name": "r²SCAN", "program": "dft", "known_error": "On alloys and other crystals with few anions or none in our tests, it missed measured formation enthalpies by 0.05 eV per atom and volumes by 1.5% on average. Its competing phases and elements may have used any of our builds. Put on one zero, their energies agreed within 0.13 meV per atom in nine of ten, but about one magnetic run in fifty ended in another state."}, "notes": ["A learned potential took the relaxation's first steps, and DFT finished it. No distortion of lower symmetry was looked for, except any that an order of spins or orbitals brings, so the crystal may be unstable against one.", "The hull is built from a list of measured and predicted phases of these elements, in the same method. Most of those were relaxed by a learned potential and then loosely by DFT, which in a few left the potential's cell as it was.", "In our tests the cohesive energies of 22 transition metals missed by 0.4 eV per atom on average, and a compound carries its elements' errors in proportion.", "The states at the Fermi level are averaged over about 0.1 eV.", "The formation energy is relative to ω-Zr (lower in r²SCAN than its usual form), fcc Cu and fcc Al.", "Our list of phases has no other structure of this formula, so none was compared."], "values": {"formation_energy_eV_per_atom": -0.175, "energy_above_hull_meV_per_atom": 113, "cohesive_energy_eV_per_atom": 4.32, "band_gap_eV": 0.0, "states_at_fermi_level_per_eV_per_atom": 0.62, "unenhanced_sommerfeld_coefficient_mJ_per_K2_per_mol_of_atoms": 1.46, "density_g_per_cm3": 7.28, "volume_Å3_per_atom": 14.16, "magnetic_order": "none", "dimensions_of_bonding": 3, "is_polar": false, "nearest_neighbours_Å": {"Cu–Cu": 2.38, "Cu–Al": 2.71, "Zr–Cu": 2.87}, "neighbours": {"Zr": "12 Cu at 2.87 Å and 2 Al at 2.88 Å", "Cu": "4 Cu (3 at 2.38 and 1 at 2.57 Å), 3 Al at 2.71 Å and 3 Zr at 2.87 Å", "Al": "12 Cu at 2.71 Å and 2 Zr at 2.88 Å"}, "lowest_mixture_of_other_formulas": [{"formula": "Zr6Cu16Al7", "space_group": "Fm-3m", "share_of_atoms": 0.691, "formation_energy_eV_per_atom": -0.39, "structure_is_from": "the Materials Project"}, {"formula": "Cu", "share_of_atoms": 0.199}, {"formula": "Zr14Cu51", "space_group": "P-6", "share_of_atoms": 0.111, "formation_energy_eV_per_atom": -0.176, "structure_is_from": "the Materials Project"}], "energy_above_that_mixture_meV_per_atom": 113}, "structure": {"cell": {"a": 4.13, "c": 5.751}, "sites": [["Zr", "1a", 0, 0, 0], ["Cu", "4h", "1/3", "2/3", 0.2768], ["Al", "1b", 0, 0, 0.5]], "relaxed_in": "r²SCAN", "before_relaxation": {"source": "a calculated one from the Alexandria database", "space_group": "P6/mmm", "cell": {"a": 4.183, "c": 5.764}, "sites": [["Zr", "1a", 0, 0, 0], ["Cu", "4h", "1/3", "2/3", 0.272], ["Al", "1b", 0, 0, 0.5]]}}, "notes_on_the_results": {"notes": ["No lower state came from starting with parallel or opposed spins."]}, "run_times": {"relaxation_and_ground_state": ["The learned potential PET-MAD, first guess at the structure, which DFT may not use (6 atoms): 10 s on 4 vCPUs (AMD EPYC).", "r²SCAN single point, 8 runs: from 7 s (6 atoms, 486 k-points, light settings) to 16 s (12 atoms, 243 k-points, spin-polarised, light settings) on 4 vCPUs (Intel Xeon), summing to 81 s.", "r²SCAN single point, 2 runs (12 atoms, 300 k-points, spin-polarised, light settings): 5 to 6 s each on 16 vCPUs (AMD EPYC).", "r²SCAN relaxation (6 atoms, 567 k-points, 5 steps): 12 s on 4 vCPUs (Intel Xeon).", "r²SCAN single point with band energies (6 atoms, 700 k-points, bands at 218 k-points): 13 s on 4 vCPUs (Intel Xeon).", "Together these used 11 vCPU-minutes."]}}